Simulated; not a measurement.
{"formula": "MgCd4O5", "space_group": "I-4", "property": "surface energy and band edges", "of": {"face": "(1 0 1)", "terminations": ["half a plane of Cd, with CdO at 0.84 Å beneath it as cut", "half a plane of Cd, with O at 0.33 Å and Cd at 0.79 Å beneath it as cut"]}, "method": {"name": "r²SCAN on a slab", "program": "dft"}, "notes": ["The cut leaves half of one plane on each side, and a face that ends in a whole plane can have very different values.", "The cut breaks 13.8 Cd–O (2.19 to 2.20 Å) bonds per nm², for the two new faces together.", "The slab's two sides differ, so its energy and stress are their means, and any pair of numbers is in the order of the terminations.", "The slab is bare and stoichiometric. A learned potential (PET-OMat) chose its cut.", "The remaining notes are on the crystal's structure and ground state.", "Another structure of this formula, one from Alexandria in space group I4/m, lies 56 meV per atom below the crystal.", "The gap of an oxide of Zn, Cd, In or tetravalent Sn in r²SCAN is often half the real one."], "caution": "Some of these results are doubtful; see the notes after them.", "structure": {"cell": {"a": 7.83, "c": 4.981}, "sites": [["Mg", "2a", 0, 0, 0], ["Cd", "8g", 0.1029, 0.2948, 0.5019], ["O", "2c", 0, 0.5, 0.25], ["O", "8g", 0.0898, 0.8146, 0.7725]], "relaxed_in": "r²SCAN", "starting_structure": "a calculated one, made by putting other elements into a structure from the Materials Project or the Crystallography Open Database and relaxing it with the learned potential PET-OMat", "slab": {"atoms": 100, "thickness_A": 21.0, "surface_cell": {"a": 7.83, "b": 9.28, "gamma": 90.0}}}, "values": {"mean_surface_energy_J_per_m2": null, "ionisation_energy_eV": null, "electron_affinity_eV": null}, "ground_state": {"method": "r²SCAN", "program": "dft", "energy_above_hull_meV_per_atom": 102, "magnetic_order": "none"}, "notes_on_the_results": {"notes": ["As cut, the slab has an electric field inside, from a polar cut or from charge that passes between its sides, and it wasn't relaxed. Another termination of this face needn't have one. Such a field tilts a slab's levels, and makes its energy depend on its thickness. So its figures are unreliable, and none is given as a value."], "on_the_method": {"known_error": "None applies, since it gives no value."}}, "run_times": {"this_property": ["The learned potential PET-OMat, first guess at the structure, which DFT may not use (10 atoms): 17 s on 4 vCPUs (AMD EPYC).", "The learned potential PET-OMat, screening and relaxations of candidate slabs, 4 runs (at most 128 atoms): from 66 s (1 face) to 14 min (15 faces) on 16 vCPUs (AMD EPYC), summing to 18 min.", "r²SCAN relaxation in a fixed cell, 3 runs (10 k-points, cell with vacuum): from 36 s (60 atoms, 4 steps) to 2.8 min (90 atoms, 5 steps) on 16 vCPUs, summing to 4.8 min.", "r²SCAN relaxation in a fixed cell (60 atoms, 10 k-points, cell with vacuum, 5 steps): 99 s on 4 vCPUs (Intel Xeon 6975P-C).", "r²SCAN single point, 7 runs: from 37 s (10 atoms, 200 k-points) to 5.2 min (60 atoms, 18 k-points, cell with vacuum) on 4 vCPUs, summing to 11 min.", "r²SCAN single point, 13 runs: from 21 s (60 atoms, 4 k-points, cell with vacuum) to 8.2 min (100 atoms, 42 k-points, cell with vacuum) on 16 vCPUs (Intel Xeon), summing to 31 min.", "r²SCAN single point with band energies, 2 runs (bands at 18 k-points, cell with vacuum): 2.8 min (90 atoms, 12 k-points) and 3.0 min (80 atoms, 18 k-points) on 16 vCPUs (Intel Xeon).", "r²SCAN single point with band energies (10 atoms, 6×6×6 k-mesh, bands at 1 k-point): 15 s on 4 vCPUs (Intel Xeon).", "HSE06 single point, 3 runs: from 36 s (10 atoms, 6×6×6 k-mesh) to 4.7 min (60 atoms, 8 k-points, cell with vacuum) on 16 vCPUs (Intel Xeon), summing to 9.0 min.", "Together these used 19 vCPU-hours.", "These runs were for 5 cuts of its faces together."]}}